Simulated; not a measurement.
{"series": "on several surfaces: Ti(OiPr)₄ dissociates at its bond to OiPr", "what_changes": "the surface", "about": "These values are gathered from the members' own records, and the series may have further members that aren't given here. A pair of members is compared in the methods that have both. The methods disagree on it if two put it in opposite orders, each by more than any stated margin, and it's otherwise too close to tell if one is within that margin. Signs are counted likewise. A percentage is null where the mean size is within the margin. Agreement between methods doesn't show that they're right.", "quantities": [{"quantity": "the adsorption energy, in eV", "methods_and_checks": ["Plane-wave PAW DFT on slabs in VASP 6.6.1, with no zero-point terms. A learned potential proposed the structures, r²SCAN+rVV10 converged them, and any other method is a single point on those. This sort of step missed our check against measurements. Against 2 measured activation energies of water's and methanol's sticking on Si(001), with zero-point terms added, r²SCAN+rVV10 was off by 0.45 eV on average (123% of their mean size), and too low in each. On the same structures the error was 0.27 eV (74%) in HSE06-D3(BJ), 0.33 eV (92%) in rev-vdW-DF2, 0.15 eV (40%) in RPBE. An apparent activation energy of sticking is only a rough measure of the saddle's energy from the gas. No precursor was checked. These checks, and any counts of repeated searches, are from calculations in our DFT code, another code. On our DFT code's structures for 81 cases, VASP's barriers and energies differed from that code's by a mean 0.016 eV in r²SCAN+rVV10 (1.4% of their mean size), by 0.009 eV or less in HSE06-D3(BJ) and RPBE (under 1%), and by 0.031 eV in rev-vdW-DF2 (3%). In the 38 quickest of 64 cases that were repeated whole, r²SCAN+rVV10's values differed by a median 0.013 eV (1%). But three of those searches ended with another path or site, and had values up to fourfold, or 1.5 eV, apart. RPBE has no dispersion term, so can put a state that dispersion binds, as it does a large adsorbed molecule, far too high. The methods' agreement is therefore also counted without it."], "members": [{"member": "bare amorphous InGaZnO₄", "note": "Its own record lists a doubt. It lies at whichever site of one amorphous patch its own search chose, so a difference from another member can be that of their sites.", "r²SCAN+rVV10": -4.14, "HSE06-D3(BJ)": -3.92, "rev-vdW-DF2": -3.31, "RPBE": -0.02}, {"member": "bare monoclinic ZrO₂(-111)", "note": "Its own record lists a doubt. Its path starts with one bond already parted, for which no saddle was located.", "r²SCAN+rVV10": -3.85, "HSE06-D3(BJ)": -4.13, "rev-vdW-DF2": -3.33, "RPBE": -0.23}, {"member": "bare α-Al₂O₃(0001)", "r²SCAN+rVV10": -5.62, "HSE06-D3(BJ)": -5.64, "rev-vdW-DF2": -5.08, "RPBE": -1.93}, {"member": "bare β-Si₃N₄(0001)", "r²SCAN+rVV10": -6.06, "HSE06-D3(BJ)": -6.26, "rev-vdW-DF2": -5.46, "RPBE": -2.3}], "agreement": {"margin": 0.03, "all methods but RPBE": {"on_each_member's_sign": {"agree": 4, "disagree": 0}, "on_each_pair's_order": {"agree": 5, "disagree": 1}}, "all methods": {"on_each_member's_sign": {"agree": 3, "disagree": 0, "too_close_to_tell": 1}, "on_each_pair's_order": {"agree": 5, "disagree": 1}}, "HSE06-D3(BJ) against r²SCAN+rVV10": {"on_each_member's_sign": {"agree": 4, "disagree": 0}, "on_each_pair's_order": {"agree": 5, "disagree": 1}, "mean_difference": -0.07, "mean_absolute_difference_as_percent_of_the_mean_size": 3.7, "mean_absolute_difference_in_changes_between_members_as_percent_of_their_mean_size": 20.7}, "rev-vdW-DF2 against r²SCAN+rVV10": {"on_each_member's_sign": {"agree": 4, "disagree": 0}, "on_each_pair's_order": {"agree": 5, "disagree": 0, "too_close_to_tell": 1}, "mean_difference": 0.622, "mean_absolute_difference_as_percent_of_the_mean_size": 12.7, "mean_absolute_difference_in_changes_between_members_as_percent_of_their_mean_size": 12.2}, "RPBE against r²SCAN+rVV10": {"on_each_member's_sign": {"agree": 3, "disagree": 0, "too_close_to_tell": 1}, "on_each_pair's_order": {"agree": 5, "disagree": 1}, "mean_difference": 3.8, "mean_absolute_difference_as_percent_of_the_mean_size": 77.2, "mean_absolute_difference_in_changes_between_members_as_percent_of_their_mean_size": 19.4}}}, {"quantity": "the reaction energy, in eV", "methods_and_checks": ["Plane-wave PAW DFT on slabs in VASP 6.6.1, with no zero-point terms. A learned potential proposed the structures, r²SCAN+rVV10 converged them, and any other method is a single point on those. This sort of step missed our check against measurements. Against 2 measured activation energies of water's and methanol's sticking on Si(001), with zero-point terms added, r²SCAN+rVV10 was off by 0.45 eV on average (123% of their mean size), and too low in each. On the same structures the error was 0.27 eV (74%) in HSE06-D3(BJ), 0.33 eV (92%) in rev-vdW-DF2, 0.15 eV (40%) in RPBE. An apparent activation energy of sticking is only a rough measure of the saddle's energy from the gas. No precursor was checked. These checks, and any counts of repeated searches, are from calculations in our DFT code, another code. On our DFT code's structures for 81 cases, VASP's barriers and energies differed from that code's by a mean 0.016 eV in r²SCAN+rVV10 (1.4% of their mean size), by 0.009 eV or less in HSE06-D3(BJ) and RPBE (under 1%), and by 0.031 eV in rev-vdW-DF2 (3%). In the 38 quickest of 64 cases that were repeated whole, r²SCAN+rVV10's values differed by a median 0.013 eV (1%). But three of those searches ended with another path or site, and had values up to fourfold, or 1.5 eV, apart. RPBE has no dispersion term, so can put a state that dispersion binds, as it does a large adsorbed molecule, far too high. The methods' agreement is therefore also counted without it."], "members": [{"member": "bare amorphous InGaZnO₄", "note": "Its own record lists a doubt. It lies at whichever site of one amorphous patch its own search chose, so a difference from another member can be that of their sites.", "r²SCAN+rVV10": -3.81, "HSE06-D3(BJ)": -3.91, "rev-vdW-DF2": -3.21, "RPBE": -0.85}, {"member": "bare monoclinic ZrO₂(-111)", "note": "Its own record lists a doubt.", "r²SCAN+rVV10": -3.79, "HSE06-D3(BJ)": -4.14, "rev-vdW-DF2": -3.27, "RPBE": -0.02}, {"member": "bare α-Al₂O₃(0001)", "r²SCAN+rVV10": -5.91, "HSE06-D3(BJ)": -6.06, "rev-vdW-DF2": -5.42, "RPBE": -2.45}, {"member": "bare β-Si₃N₄(0001)", "r²SCAN+rVV10": -6.31, "HSE06-D3(BJ)": -6.56, "rev-vdW-DF2": -5.64, "RPBE": -2.62}], "agreement": {"margin": 0.03, "all methods but RPBE": {"on_each_member's_sign": {"agree": 4, "disagree": 0}, "on_each_pair's_order": {"agree": 5, "disagree": 0, "too_close_to_tell": 1}}, "all methods": {"on_each_member's_sign": {"agree": 3, "disagree": 0, "too_close_to_tell": 1}, "on_each_pair's_order": {"agree": 5, "disagree": 1}}, "HSE06-D3(BJ) against r²SCAN+rVV10": {"on_each_member's_sign": {"agree": 4, "disagree": 0}, "on_each_pair's_order": {"agree": 5, "disagree": 0, "too_close_to_tell": 1}, "mean_difference": -0.212, "mean_absolute_difference_as_percent_of_the_mean_size": 4.3, "mean_absolute_difference_in_changes_between_members_as_percent_of_their_mean_size": 8.8}, "rev-vdW-DF2 against r²SCAN+rVV10": {"on_each_member's_sign": {"agree": 4, "disagree": 0}, "on_each_pair's_order": {"agree": 5, "disagree": 0, "too_close_to_tell": 1}, "mean_difference": 0.57, "mean_absolute_difference_as_percent_of_the_mean_size": 11.5, "mean_absolute_difference_in_changes_between_members_as_percent_of_their_mean_size": 6.4}, "RPBE against r²SCAN+rVV10": {"on_each_member's_sign": {"agree": 3, "disagree": 0, "too_close_to_tell": 1}, "on_each_pair's_order": {"agree": 5, "disagree": 0, "too_close_to_tell": 1}, "mean_difference": 3.47, "mean_absolute_difference_as_percent_of_the_mean_size": 70.0, "mean_absolute_difference_in_changes_between_members_as_percent_of_their_mean_size": 27.5}}}]}